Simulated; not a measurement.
{"formula": "TaPd4Cu5", "space_group": "P-1", "property": "orbital make-up of the electronic states", "method": {"name": "r²SCAN, with Löwdin's projections of the states", "program": "our DFT code", "known_error": "In our tests on 61 crystals, our DFT code and VASP agreed within 0.05 eV on a centre and 1 point on a share nine times in ten, but another choice of orbitals often changes a share by 10 to 60% of itself, and typically moves a centre by 0.1 eV, or by 0.3 for an early metal's d and 0.7 for a metal's p."}, "notes": ["Our DFT code projects the states on free atoms' orbitals, made orthogonal by Löwdin's method, and our own script averages over energy, so counts and shares are approximate.", "A shell's centre is the mean energy of the middle 80% of its filled states, over all its element's atoms, and its marks are the means around their 10% and 90% points. Its count includes its share of the bonds, so a formally empty shell has one too.", "Energies are from the Fermi level, and states are counted down to −12 eV, or −17 for Ta 5d. A shell may have gaps between its marks, so its centre is a mean and needn't be a level. Weight in a distant band can pull a mark far out, and the centre too.", "Densities of states are of both spins, and are converged to about 5%, except beside narrow peaks and in dips. Those at the Fermi level are averaged over about 0.1 eV, so beside a steep edge they take in its tail.", "The rest of the states lies in shells that aren't named, such as most elements' outer s, or in no orbital, as between the atoms. Most metals' empty p shells aren't projected on, so their neighbours' counts and shares take in part of that weight.", "These states are calculated without spin–orbit coupling, which would split Ta 5d."], "values": {"filled_shells": {"Ta 5d": {"electrons_per_atom": 3.9, "centre_eV": -3.46, "lower_mark_eV": -5.7, "upper_mark_eV": -0.4}, "Pd 4d": {"electrons_per_atom": 9.3, "centre_eV": -3.49, "lower_mark_eV": -5.4, "upper_mark_eV": -1.4}, "Cu 3d": {"electrons_per_atom": 9.7, "centre_eV": -2.75, "lower_mark_eV": -4.4, "upper_mark_eV": -1.5}}, "states_at_the_fermi_level_per_eV_per_atom": 0.41, "mean_states_per_eV_per_atom_in_ranges_from_the_fermi_level": {"−1.5 to 0 eV": 0.75, "−0.3 to 0 eV": 0.41, "0 to 0.3 eV": 0.36, "0 to 1.5 eV": 0.46}, "shares_at_the_fermi_level_percent": {"Ta 5d": 28, "Pd 4d": 21, "Cu 3d": 16, "the rest": 35}, "states_at_the_fermi_level_per_eV_per_atom_of_its_element": {"Ta 5d": 1.16, "Pd 4d": 0.21, "Cu 3d": 0.13}}, "structure": {"cell": {"a": 4.564, "b": 5.322, "c": 6.057, "alpha": 76.81, "beta": 74.37, "gamma": 75.58}, "sites": [["Ta", "1a", 0, 0, 0], ["Pd", "2i", 0.1877, 0.2987, 0.6095], ["Pd", "2i", 0.3842, 0.1038, 0.2056], ["Cu", "1c", 0, 0.5, 0], ["Cu", "2i", 0.2113, 0.7875, 0.5992], ["Cu", "2i", 0.412, 0.5949, 0.1915]], "relaxed_in": "r²SCAN", "starting_structure": "a calculated one from the Alexandria database"}, "ground_state": {"method": "r²SCAN", "program": "our DFT code", "energy_above_hull_meV_per_atom": 64, "magnetic_order": "none"}, "notes_on_the_results": {"notes": ["Within 1.5 eV of the Fermi level the density of states, per eV and atom and averaged over about 0.1 eV, is highest (1.82) at the lower end of that range. Within 1.5 eV of the Fermi level it is lowest (0.32) at +0.25 eV."]}, "run_times": {"this_property": ["Our DFT code, r²SCAN single point with density of states (10 atoms, 336 k-points, 2,340-point k-mesh for the density of states): 1.7 min on 16 vCPUs (Intel Xeon)."]}}